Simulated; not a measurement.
{"formula": "Sr8Ge3N4", "space_group": "Cc", "property": "Bader charges", "method": {"name": "r²SCAN+rVV10, with Bader's analysis of the density", "program": "our DFT code", "known_error": "In our tests on over 100 crystals, our DFT code's and VASP's mean charges of an element differed by 0.01 e in the median, and by about 0.3 e at most, in perchlorates, where our DFT code's match a calculation with all the electrons."}, "notes": ["Sites are numbered by element in the order of the structure's list, and are given only where an element's atoms differ by 0.05 e or more.", "A Bader charge is not an oxidation state: in a salt it's usually smaller, and in an alloy it also counts how the atoms share the space.", "Our own script averages the atoms' charges, and gives any maximum of the density on a bond between two like atoms of a non-metal or metalloid to those atoms."], "caution": "The crystal's structure or ground state is in some doubt; see the notes after the results.", "structure": {"cell": {"a": 10.058, "b": 17.043, "c": 9.993, "beta": 117.89}, "sites": [["Sr", "4a", 0, 0.0215, 0], ["Sr", "4a", 0.0179, 0.2056, 0.5859], ["Sr", "4a", 0.0637, 0.3927, 0.405], ["Sr", "4a", 0.0781, 0.2393, 0.9593], ["Sr", "4a", 0.2352, 0.43, 0.1575], ["Sr", "4a", 0.2976, 0.1179, 0.4703], ["Sr", "4a", 0.3859, 0.0859, 0.1735], ["Sr", "4a", 0.3938, 0.2964, 0.6782], ["Ge", "4a", 0.2191, 0.0633, 0.8121], ["Ge", "4a", 0.2183, 0.279, 0.3119], ["Ge", "4a", 0.2295, 0.3996, 0.825], ["N", "4a", 0.0483, 0.33, 0.1527], ["N", "4a", 0.1422, 0.2405, 0.4422], ["N", "4a", 0.2972, 0.2012, 0.2401], ["N", "4a", 0.3588, 0.3578, 0.4214]], "relaxed_in": "r²SCAN+rVV10", "starting_structure": "a calculated one from the Open Quantum Materials Database"}, "values": {"mean_charges_e": {"Sr": 1.34, "Ge": -1.07, "N": -1.87}, "charges_of_unlike_sites_e": {"Sr1": 1.3, "Sr2": 1.31, "Sr3": 1.34, "Sr4": 1.41, "Sr5": 1.32, "Sr6": 1.37, "Sr7": 1.26, "Sr8": 1.41, "Ge1": -2.5, "Ge2": 1.78, "Ge3": -2.5}, "mean_basin_volumes_Å3": {"Sr": 21.8, "Ge": 41.9, "N": 19.7}}, "ground_state": {"method": "r²SCAN+rVV10", "program": "our DFT code", "energy_above_hull_meV_per_atom": 0, "magnetic_order": "none"}, "notes_on_the_results": {"notes": ["The remaining notes are on the crystal's structure and ground state.", "At its size, the gap in r²SCAN+rVV10 is typically 20 to 40% too narrow, by our tests, and can be under half the real one."]}, "run_times": {"this_property": ["Our DFT code, r²SCAN+rVV10 single point with Bader charges (30 atoms, 63 k-points): 65 s on 16 vCPUs (Intel Xeon)."]}}